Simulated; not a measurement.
{"formula": "YCoC2", "space_group": "Amm2", "property": "optical response and colour of a metal", "method": {"name": "r²SCAN", "program": "dft", "known_error": "In our tests on 21 metals, its reflectance near 633 nm missed the measured one by 4 percentage points in the median, but by 19 to 28 in copper, TiN and AuAl₂, and in an earlier test by 38 in VN."}, "notes": ["The spectrum is that of independent particles, without local fields or spin–orbit coupling. The free electrons' damping isn't calculated, but taken as 0.1 eV. The transitions between bands are smeared by 0.1 eV, and their lifetimes, which would smooth peaks and dips, are left out.", "A reflectance is a flat surface's at normal incidence, and the colour is that of its mirror reflection in daylight. They and ε are means over polarisations. The film is free-standing and has that mean ε, and the sunlight is AM1.5G. The sphere is far smaller than the wavelength, and a value for a range is a mean over photon energy. The dip is the lowest clear local minimum from 390 to 750 nm, and its place is only rough.", "The lowest plasmon is taken as the first energy at which ε₁ rises through zero with an ε₂ under 2, or under 5 if that zero is sharp. The strongest peak of energy loss can lie far higher. Over 8 eV ε₁ often grazes zero, so the plasmon can be many eV wide, and another zero could have counted. Its energy hasn't been tested against measurement.", "The remaining notes are on the crystal's structure and ground state.", "The crystal lies 5 meV per atom above another structure of this formula, one built by analogy with a form of SmCoC₂, in space group Cc.", "r²SCAN puts the magnetic metals Cr, Fe and Co too low in energy beside many of their compounds, so one that has been made can seem unstable, most of all where that element is among its competing phases."], "structure": {"cell": {"a": 3.582, "b": 4.473, "c": 5.958}, "sites": [["Y", "2a", 0, 0, 0], ["Co", "2b", 0.5, 0, 0.3847], ["C", "4e", 0.5, 0.1538, 0.6932]], "relaxed_in": "r²SCAN", "starting_structure": "a calculated one from the Materials Project"}, "values": {"unscreened_plasma_energy_of_free_electrons_eV": 2.2, "least_unscreened_plasma_energy_over_polarisations_eV": 1.96, "polarisation_of_plasmon_and_onset": "along a", "lowest_plasmon_eV": 15.72, "interband_onset_eV": null, "reflectance_percent": {"450 nm": 40, "550 nm": 34, "633 nm": 36, "650 nm": 37}, "permittivity_at_633_nm": {"ε1": 5.1, "ε2": 12}, "dip_in_reflectance": {"wavelength_nm": 570, "reflectance_percent": 33}, "interband_ε2": {"0.5 eV": 6.7, "0.75 eV": 24, "1 eV": 17, "1.25 eV": 16, "1.5 eV": 12, "2 eV": 11, "3 eV": 11, "5 eV": 6.3}, "colour_CIELAB": {"L*": 65, "a*": 3, "b*": -6, "C*": 7}, "sunlight_absorbed_by_an_opaque_piece_percent": 56, "daylight_through_a_10_nm_film_percent": 39, "width_of_hyperbolic_range_eV": 0.15, "absorption_of_a_small_sphere_in_water_um2_per_um3": {"400 to 700 nm": 13, "700 to 1350 nm": 8.3}, "mean_interband_ε2_from_800_to_2500_nm": 16}, "ground_state": {"method": "r²SCAN", "program": "dft", "energy_above_hull_meV_per_atom": 5, "magnetic_order": "none"}, "notes_on_the_results": {"notes": ["The free electrons' plasma energy is 2.20 eV (2.4 along a, 2.0 along b and 2.2 along c). The plasmon is given for light polarised along a, where the crystal conducts best. That polarisation's ε₁ first rises through zero at 0.44 eV, but with an ε₂ of 16 that is too damped to count as a plasmon. The lowest zero that is sharp, or has little loss, is the plasmon at 15.72 eV.", "Up to 8 eV, the mean ε₂ of the transitions between bands has local peaks of 24 at 0.8 eV and 12 at 2.7 eV. For light polarised along a, the ε₂ of the transitions between bands is already over 1 at 0.3 eV, the lowest energy that is looked at, so no onset is given. A clear window, in which it stays under 1 just above the plasmon, is looked for only where the plasmon lies under 5 eV.", "At 633 nm, by axis, ε is 3.0 + 3.1i along a, 11 + 20i along b and 1.5 + 12i along c. Depending on the polarisation, it reflects 16% along a, 49% along b and 42% along c, a contrast of 33 points.", "Between 0.5 and 5 eV, a small sphere of it in water absorbs with its most prominent peak at 4.36 eV, where its cross-section for each volume is 47 μm² per μm³ and ε is 1.1 + 4.8i for the polarisation that absorbs most. The sphere's plasmon needs ε₁ near −3.5 and a small ε₂.", "From 1.23 eV to 1.38 eV the crystal is hyperbolic: ε₁ is negative for one polarisation and positive for another, and in both larger in size than ε₂. The loss matters least at 1.32 eV, where ε is −7.8 + 7.5i along a, 17 + 16i along b and 10 + 20i along c. Its lower end is set by the negative ε₁, where ε is −10 + 11i along a. Its upper end is set by the negative ε₁, where ε is −5.9 + 5.9i along a."]}, "run_times": {"this_property": ["r²SCAN single point with independent-particle optics (4 atoms, 1,200 k-points, 27 empty bands): 5.7 min on 4 vCPUs (AMD EPYC)."]}}